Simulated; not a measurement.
{"formula": "VPdPt2", "space_group": "I4/mmm", "property": "altermagnetism and spin splitting", "method": {"name": "r²SCAN", "program": "dft", "known_error": "Its classing of a given order agreed with a second analysis for all 137 antiferromagnets in our tests, so it is as sure as the calculated order and structure."}, "notes": ["The values leave out spin–orbit coupling.", "The remaining notes are on the crystal's structure and ground state.", "r²SCAN can give a metal moments that are too large, or that the real one lacks, and can choose the wrong order."], "values": {"is_altermagnet": false, "largest_spin_moment_within_a_sphere_μB": 1.39}, "structure": {"cell": {"a": 3.865, "c": 7.817}, "sites": [["V", "2a", 0, 0, 0], ["Pd", "2b", 0, 0, 0.5], ["Pt", "4d", 0, 0.5, 0.25]], "relaxed_in": "r²SCAN", "starting_structure": "a calculated one from the Open Quantum Materials Database"}, "ground_state": {"method": "r²SCAN", "program": "dft", "energy_above_hull_meV_per_atom": 0, "magnetic_order": "antiferromagnetic"}, "notes_on_the_results": {"notes": ["In the calculated order, spins are opposed in all of the V–V pairs at 3.87 Å and in half at 4.77 Å. The real crystal's pattern can be another.", "It isn't an altermagnet, since a translation takes one spin's atoms to the other's, which makes the two spins' bands the same at every k-point. None of the orders that were searched is one."]}}